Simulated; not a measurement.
{"formula": "NiIrP", "space_group": "F-43m", "property": "Bader charges", "method": {"name": "r²SCAN, with Bader's analysis of the density", "program": "our DFT code", "known_error": "In our tests on over 100 crystals, our DFT code's and VASP's mean charges of an element differed by 0.01 e in the median, and by about 0.3 e at most, in perchlorates, where our DFT code's match a calculation with all the electrons."}, "notes": ["A Bader charge is not an oxidation state: in a salt it's usually smaller, and in an alloy it also counts how the atoms share the space.", "Our own script averages the atoms' charges, and gives any maximum of the density on a bond between two like atoms of a non-metal or metalloid to those atoms.", "Electrons between the atoms, as in an electride, count as an atom's unless the density has a maximum there.", "The values leave out spin–orbit coupling."], "structure": {"cell": {"a": 5.387}, "sites": [["Ni", "4a", 0, 0, 0], ["Ir", "4b", 0.5, 0.5, 0.5], ["P", "4c", 0.25, 0.25, 0.25]], "relaxed_in": "r²SCAN", "starting_structure": "a calculated one from the Alexandria database"}, "values": {"mean_charges_e": {"Ni": 0.29, "Ir": -0.35, "P": 0.06}, "mean_basin_volumes_Å3": {"Ni": 10.3, "Ir": 17.4, "P": 11.4}}, "ground_state": {"method": "r²SCAN", "program": "our DFT code", "energy_above_hull_meV_per_atom": 0, "magnetic_order": "none"}, "run_times": {"this_property": ["Our DFT code, r²SCAN single point with Bader charges (3 atoms, 5,488 k-points): 12 s on 4 vCPUs (AMD EPYC)."]}}